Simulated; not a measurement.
{"formula": "CaNiRhAs2", "space_group": "I-4m2", "property": "electric field gradients and quadrupole couplings", "method": {"name": "r²SCAN", "program": "our DFT code", "known_error": "In our tests on 74 crystals, 83 quadrupole couplings of various elements lay typically 10% from the measured ones, and within 25% four times in five, though small ones can be far off."}, "notes": ["The gradients are for atoms at rest. Vzz is the tensor's principal value of largest size. A coupling is the size of eQVzz/h, for the isotope's tabulated quadrupole moment Q (Stone, IAEA, INDC(NDS)-0833, 2021).", "The gradient at Ni is less sure than the known error says. In our repeats of gradients over 0.3 × 10²¹ V/m² that passed our other checks, our DFT code's and VASP's sizes differed by over a quarter at 17 of 48 sites of Ni and 12 of 44 of Ir, against 4% of all others."], "caution": "Some of these results are doubtful; see the notes after them.", "structure": {"cell": {"a": 4.136, "c": 10.157}, "sites": [["Ca", "2a", 0, 0, 0], ["Ni", "2c", 0, 0.5, 0.25], ["Rh", "2d", 0, 0.5, 0.75], ["As", "4e", 0, 0, 0.3709]], "relaxed_in": "r²SCAN", "starting_structure": "a calculated one from the Alexandria database"}, "values": {"sites": {"Ca": {"Vzz_1e21_V_per_m2": -0.76, "asymmetry": 0.0, "isotope": "43Ca", "quadrupole_coupling_size_MHz": 0.752, "highest_NQR_line_MHz": 0.161}, "Ni": {"Vzz_1e21_V_per_m2": 1.6, "asymmetry": 0.0, "isotope": "61Ni", "quadrupole_coupling_size_MHz": 6.26, "highest_NQR_line_MHz": 3.13}, "Rh": {"Vzz_1e21_V_per_m2": 1.86, "asymmetry": 0.0}, "As": {"Vzz_1e21_V_per_m2": 12.6, "asymmetry": 0.06, "Vzz_axis": "along c (towards a neighbouring As)", "isotope": "75As", "quadrupole_coupling_size_MHz": 94.5, "highest_NQR_line_MHz": 47.3}}}, "ground_state": {"method": "r²SCAN", "program": "our DFT code", "energy_above_hull_meV_per_atom": 76, "magnetic_order": "none"}, "notes_on_the_results": {"notes": ["By Löwdin's projections, As's p orbital along the axis of Vzz holds 1.08 electrons, and the two across it 1.31 each on average. These counts move charge from anions to cations, so they compare only between sites with like neighbours, and to about 0.03 electron. In our tests such counts followed large changes of a gradient, but not always those of about 10%.", "At Ca, Ni and Rh, a coarser mesh of k-points may change the gradient by up to a quarter, or by 0.04 × 10²¹ V/m² where it is small.", "The remaining notes are on the crystal's structure and ground state.", "The crystal lies 76 meV per atom above another structure of this formula, one built by analogy with a form of LaNiRhAs₂, in space group P4/nmm."]}, "run_times": {"this_property": ["Our DFT code, r²SCAN single point with electric field gradients, 2 runs (5 atoms): 43 s (2,025 k-points) and 81 s (4,608 k-points) on 4 vCPUs (Intel Xeon).", "Our DFT code, r²SCAN single point (5 atoms, 972 k-points): 13 s on 4 vCPUs (AMD EPYC).", "Together these used 9.1 vCPU-minutes."]}}